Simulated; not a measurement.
{"subject": "a clean grain boundary", "material": "Nb (bcc)", "boundary": "Σ9 (114)[1-10] symmetric tilt boundary", "method": "Plane-wave PAW DFT in our DFT code, at 0 K, without vibrations or spin–orbit coupling. The cell is a periodic bicrystal of 64 atoms, with two equivalent boundaries about 13 Å apart. r²SCAN relaxed its atoms (to 0.01 eV/Å, from a shaken start in place of the program's test for saddles) and its third vector, with the other two held at r²SCAN's bulk lattice. The boundary's energy is the bicrystal's excess over the perfect crystal, on the same k-points in the plane. The work of separation is the energy to part one boundary into two faces in the same repeat, so it has no plastic work and no larger reconstruction. The faces are as the cut leaves them, and may keep part of the boundary. r²SCAN relaxed the faces on a coarser mesh, and their energy is on the bicrystal's. The values in PBEsol and RPBE are single points on r²SCAN's structures, scaled evenly to each method's own bulk volume. The bicrystal's mesh has 80 k-points, a Gaussian smearing of 0.15 eV is extrapolated to none, and the smooth cutoff's middle is 450 eV in r²SCAN, 450 eV in PBEsol and 450 eV in RPBE. The search for lower electronic states was on for these energies.", "search": "Potentials only proposed the structures. 1,932 trials, many with annealing, varied the grains' slide and the boundary's number of atoms, in repeats of up to 4 coincidence cells. Most ran on the learned potential NEP89, and the learned potential PET-MAD ranked the best. The first two searches, which were independent, ended on the same energy. r²SCAN relaxed 5 candidates, and this is the lowest that ended soundly, or the simplest within 0.003 J/m² plus 0.7% of it. The cut is the weakest that the potential found among 55 flat and wavy ones, with the two weakest compared in r²SCAN.", "lab_check": "This sort missed its lab check, of clean boundaries in metals. The median of three of our higher-energy boundaries stood for a polycrystal. The energies were measured hot, and ours are at 0 K. Works of separation are unchecked.", "our_tests": "These are of samples from all our crystals. Of 62 boundaries searched again, about three times as long and from other seeds, 4 fell by 3 to 5% in energy and no other by over 1%. In 30, grains 1.7 times as thick changed the energy by 1.3% on average (at most 6.5%), and the excess volume by 0.03 Å (10% of its mean). Relaxing 13 again, with no symmetry and the program's own tolerances and test for saddles, left 12 within 0.5%, while one grain of the other transformed. On six, VASP's r²SCAN was within 3% of our DFT code's in the work of separation, and in the energy within 4%, or 0.003 J/m² for a twin of 0.02.", "doubts": ["Some of these results are doubtful; see the notes after them."], "geometry": {"relation": "The upper grain is the lower one turned by 180° about the boundary's normal.", "disorientation_deg": 38.9, "lower_grain's_directions": {"x": "[1-10]", "y": "[22-1]"}, "r²SCAN_lattice_constants_A": [3.303, 3.303, 3.303], "in_series": ["symmetric tilt about [1-10], at 38.9° (the tilt angle, which is 0° on (001))", "the misorientation of the (114) twin, on other planes through [1-10], at 0.0° (the plane's inclination to (114))"]}, "boundary_energy_J_m2": {"r²SCAN": 1.199, "PBEsol": 1.307, "RPBE": 1.175}, "work_of_separation_J_m2": {"r²SCAN": 3.89, "PBEsol": 4.09, "RPBE": 3.29}, "agreement": "The methods agree on the sign of the boundary's energy, and span 11% of r²SCAN's value. The methods agree on the sign of the work of separation, and span 21% of r²SCAN's value.", "r²SCAN_form": {"about": "A bond joins atoms within 3.99 Å. An atom is disturbed if its nearest shells, of twelve or more atoms, lie, as a root mean square, over a tenth of the shortest bond from their places in either grain. A hole's radius is the distance from its middle to the nearest nucleus. Counts are for one boundary.", "excess_volume_A3_per_A2": 0.09, "repeat_in_coincidence_cells": 2, "repeat's_area_A2": 46.3, "the_boundary's_plane_is": "no mirror or glide plane", "disturbed_atoms_per_nm2": 25.9, "net_bonds_missing_per_nm2": 0.0, "bonds_cut_in_separation_per_nm2": 62.6, "shortest_distances_A": {"bicrystal": {"Nb–Nb": 2.48}, "bulk": {"Nb–Nb": 2.86}}, "roomiest_hole's_radius_A": {"bicrystal": 2.0, "bulk": 1.85}}, "r²SCAN_sites": {"about": "The 10 most disturbed of the boundary's unlike sites, and then the bulk's.", "columns": ["element", "height_over_the_boundary_A", "in_each_repeat", "bonds", "shortest_bond_A", "mean_bond_A", "voronoi_volume_A3", "bader_charge_e"], "rows": [["Nb", 0.03, 2, 13, 2.48, 3.05, 17.7, -0.19], ["Nb", 0.93, 2, 13, 2.48, 3.04, 17.7, -0.14], ["Nb", 0.73, 2, 15, 2.48, 3.16, 18.8, 0.06], ["Nb", 1.53, 2, 15, 2.48, 3.16, 18.9, 0.05], ["Nb", 1.63, 2, 14, 2.54, 3.08, 18.2, 0.04], ["Nb", 2.43, 2, 14, 2.6, 3.08, 18.2, 0.0], ["Nb", 2.35, 2, 14, 2.76, 3.07, 18.4, 0.03], ["Nb", 3.12, 2, 14, 2.68, 3.07, 18.2, 0.02], ["Nb", 3.22, 2, 14, 2.81, 3.05, 17.8, 0.01], ["Nb", 3.97, 2, 14, 2.74, 3.06, 18.1, 0.01], ["Nb", "bulk", null, 14, 2.86, 3.05, 18.0, 0.0]]}, "r²SCAN_other_forms": [{"repeat_in_coincidence_cells": 1, "boundary_energy_J_m2": 1.22, "excess_volume_A3_per_A2": 0.1}, {"repeat_in_coincidence_cells": 2, "boundary_energy_J_m2": 1.303, "excess_volume_A3_per_A2": 0.09}], "r²SCAN_structure": {"about": "The relaxed bicrystal, in Cartesian Å. One boundary lies at z = 12.54, and the other at about 0.", "cell": [[4.672, 0.0, 0.0], [0.0, 9.91, 0.0], [0.0, 0.0, 25.088]], "atoms": ["Nb 3.33 4.57 0.03", "Nb 0.42 6.76 0.73", "Nb 2.42 2.02 0.93", "Nb 3.20 9.02 1.53", "Nb 0.56 4.03 1.63", "Nb 2.90 6.30 2.35", "Nb 0.41 1.33 2.43", "Nb 0.63 8.53 3.12", "Nb 2.84 3.61 3.22", "Nb 0.55 5.83 3.92", "Nb 2.88 0.83 3.97", "Nb 2.90 7.99 4.67", "Nb 0.54 3.05 4.74", "Nb 2.87 5.27 5.48", "Nb 0.55 0.26 5.50", "Nb 0.55 7.43 6.27", "Nb 2.91 2.48 6.27", "Nb 0.55 4.70 7.05", "Nb 2.87 9.60 7.06", "Nb 0.54 1.90 7.81", "Nb 2.90 6.87 7.87", "Nb 2.88 4.13 8.57", "Nb 0.55 9.04 8.63", "Nb 2.84 1.35 9.32", "Nb 0.63 6.34 9.42", "Nb 0.41 3.63 10.11", "Nb 2.90 8.57 10.20", "Nb 0.56 0.92 10.92", "Nb 3.20 5.84 11.02", "Nb 2.42 2.93 11.62", "Nb 0.42 8.11 11.82", "Nb 3.33 0.39 12.51", "Nb 1.34 5.34 12.57", "Nb 4.25 3.15 13.27", "Nb 2.25 7.89 13.47", "Nb 1.47 0.89 14.07", "Nb 4.11 5.88 14.17", "Nb 1.77 3.61 14.89", "Nb 4.26 8.58 14.98", "Nb 4.04 1.38 15.66", "Nb 1.83 6.30 15.76", "Nb 4.13 4.08 16.46", "Nb 1.80 9.08 16.51", "Nb 1.77 1.92 17.21", "Nb 4.13 6.86 17.28", "Nb 1.80 4.64 18.03", "Nb 4.12 9.66 18.04", "Nb 4.12 2.48 18.82", "Nb 1.76 7.43 18.82", "Nb 4.12 5.21 19.59", "Nb 1.80 0.31 19.60", "Nb 4.13 8.01 20.35", "Nb 1.77 3.04 20.42", "Nb 1.80 5.78 21.12", "Nb 4.13 0.87 21.17", "Nb 1.83 8.56 21.87", "Nb 4.04 3.57 21.97", "Nb 4.26 6.28 22.65", "Nb 1.77 1.34 22.74", "Nb 4.11 8.99 23.46", "Nb 1.47 4.07 23.56", "Nb 2.25 6.98 24.16", "Nb 4.25 1.80 24.36", "Nb 1.34 9.52 25.06"]}, "notes_on_the_results": {"doubts": ["Few or none of the search's random starts led straight to this form, so a lower one may well exist."]}, "run_times": ["search for the boundary's low forms, on the learned potential NEP89 (in LAMMPS) and the learned potential PET-MAD, 2 runs: 421 to 448 s each on 16 vCPUs (AMD EPYC).", "r²SCAN relaxation of the bulk, in our DFT code (1 atoms): 16 s on 16 vCPUs (AMD EPYC).", "r²SCAN relaxation of one form of the boundary, with single points of it and of the perfect crystal, in our DFT code, 3 runs (32 to 34 atoms): 152 to 311 s each on 8 vCPUs (AMD EPYC).", "r²SCAN relaxation of one form of the boundary, with single points of it and of the perfect crystal, in our DFT code, 2 runs (64 to 70 atoms): 183 to 190 s each on 16 vCPUs (AMD EPYC).", "search for the boundary's lowest vacancy and self-interstitial, on the search's potentials (128 atoms): 106 s on 16 vCPUs (AMD EPYC).", "r²SCAN relaxation of the boundary's supercell, in our DFT code, 2 runs (128 atoms): 68 to 115 s each on 16 vCPUs (AMD EPYC).", "search for the weakest cut, on the learned potential PET-MAD (64 atoms): 58 s on 16 vCPUs (AMD EPYC).", "r²SCAN relaxation and single point of the cleaved cell, in our DFT code, 2 runs (64 atoms): 782 to 836 s each on 16 vCPUs (AMD EPYC).", "r²SCAN single points of the bicrystal and the perfect crystal, in our DFT code, 3 runs (34 to 70 atoms): 197 to 1,400 s each on 16 vCPUs (AMD EPYC, Intel Xeon).", "PBEsol relaxation of the bulk, in our DFT code (1 atoms): 12 s on 16 vCPUs (AMD EPYC).", "PBEsol single points of the bicrystal and the perfect crystal, in our DFT code (64 atoms): 393 s on 16 vCPUs (AMD EPYC).", "PBEsol single point of the cleaved cell, in our DFT code (64 atoms): 279 s on 16 vCPUs (AMD EPYC).", "RPBE relaxation of the bulk, in our DFT code (1 atoms): 12 s on 16 vCPUs (AMD EPYC).", "RPBE single points of the bicrystal and the perfect crystal, in our DFT code (64 atoms): 501 s on 16 vCPUs (AMD EPYC).", "RPBE single point of the cleaved cell, in our DFT code (64 atoms): 311 s on 16 vCPUs (AMD EPYC)."]}